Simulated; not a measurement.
{"material": "amorphous SiO₂/largely crystalline HfO₂ with an oxide layer of 75% Ra and 25% Y", "family": "dipole layers between amorphous silica and largely crystalline hafnia", "design": {"dopant": "Ra", "codopant": "Y", "share": 25}, "added_cations_1e14_per_cm2": {"Ra": 5.44, "Y": 1.81}, "method": "Learned potentials made this structure. NEP89 quenched the two films, and PET-MAD relaxed them, and then, with every mass set to 25 u, melted the middle of the stack at 5000 K, held it at 3200 K for 4.5 ps, cooled it to 1400 K in 9 ps and then to 100 K, and relaxed it. r²SCAN at 500 eV (PAW, Γ point, dipole correction) then relaxed it for up to 12 steps, towards 0.12 eV/Å. Atoms tagged 0 stayed where the potentials put them, and those tagged 2 moved as one body. The undoped stacks' and crystalline oxides' values were calculated beforehand in the DFT code, with the same PAW files. A threshold shift is the vacuum step of a blank, which is the same stack with a layer of HfO₂, less this stack's.", "check_against_measurements": "This method missed its check: for six elements, differences between mean shifts were 0.32 V off, where 0.25 was allowed and predicting no change gives 0.44. That supports a large change's direction, and not its size. The other quantities are unchecked. No measured shift was compared for Ra. Measured with Y alone, in other stacks: −0.14 V for 0.1 nm of its oxide, and −0.22 V for 0.7 nm (Zheng et al., IEEE Transactions on Electron Devices, 2022).", "limits": "There is no silicon channel, gate metal or fixed charge, and the layer was put at the interface by hand. The potentials have no explicit long-range electrostatics. PET-MAD's energies favour large dipoles more than r²SCAN's do, so it probably exaggerates differences between layers. The slab's free faces can set its gap. The melt's height is fixed by an assumed volume for each oxide, which the added thickness mostly repeats.", "note": "This is one small glass. Its step scatters from glass to glass by 0.6 to 1.2 V, depending on the layer, so only the mean of many is a prediction. A state's shares are as the DFT code divides it among the atoms, and another division would give other shares.", "zero_of_the_shifts": "The blank only adds HfO₂ to HfO₂, which should shift nothing, yet its vacuum step lies 0.26 ± 0.05 V from that of the stack with no layer, for an unknown cause. So the zero of these shifts is unsure by about that much, and those from the blank were mostly more negative than the measured ones.", "threshold_shift_of_all_cells_V": {"mean": -0.952, "standard_error": 0.089, "cells": 128, "mean_from_the_stack_with_no_layer": -0.687}, "r2SCAN": {"vacuum_step_hafnia_less_silica_eV": -0.966, "slab_gap_eV": 4.172, "highest_filled_state_shares": {"O": 0.91, "Si": 0.0, "Hf": 0.04, "Ra": 0.05, "Y": 0.0}, "lowest_empty_state_shares": {"O": 0.61, "Si": 0.03, "Hf": 0.08, "Ra": 0.15, "Y": 0.13}, "threshold_shift_V": -0.939, "largest_force_left_eV_per_angstrom": 0.098, "dopants": {"Ra": {"effective_coordination_number": 6.09, "oxygen_bond_angstrom": 2.798, "share_of_its_oxygens_on_Si": 0.37, "share_of_its_oxygens_on_Hf": 0.67}, "Y": {"effective_coordination_number": 4.5, "oxygen_bond_angstrom": 2.183, "share_of_its_oxygens_on_Si": 0.75, "share_of_its_oxygens_on_Hf": 0.25}}, "Si_O_Si_bridges": 43, "oxygens_on_one_Si": 10, "O_O_bonds": 0}, "structure_from_the_learned_potentials": {"cell_angstrom": [10.5, 10.5, 30.0], "elements": "O O O O O Si O Si O O O O Si O Si O Si O Si O O O O Si O Si Si Si O Si O O O Si O Si Si O Si Si O O Si O O Si O Si O O O O O O O Si Si O O O O Si O O O O O O Si O O Si O Hf O O O O Hf Hf O O Hf O O Hf O O Hf O Hf O O O O O Hf O Hf O O O O O O O Hf O O O Hf Hf Hf O O Hf O Hf Hf O O O Hf Hf Hf O O O O O O Hf Hf Hf O O Hf O O O O O O Hf O O O Ra Ra O O O Ra Y O Ra O O Ra Ra Y", "tags": "00010111010101100110000000010110111000000010110111001100010111111011110112222121121122112121222212112222122121122112121222111122211211121111121211111111111111111", "positions_angstrom": [[1.98, 3.914, 7.946], [7.871, 2.614, 8.064], [5.545, 5.747, 6.568], [7.438, 7.308, 10.812], [4.013, 0.08, 5.988], [3.618, 8.436, 10.945], [8.733, 8.248, 13.003], [8.819, 7.743, 11.494], [9.98, 6.447, 5.187], [6.397, 5.129, 15.02], [4.756, 4.007, 8.336], [6.308, 1.11, 12.163], [0.583, 4.335, 8.676], [7.933, 1.826, 10.362], [2.291, 5.57, 10.968], [0.914, 9.46, 8.926], [7.845, 2.907, 6.449], [9.418, 8.838, 10.469], [4.075, 0.103, 9.098], [8.814, 4.104, 5.928], [8.344, 1.584, 5.614], [6.611, 7.559, 8.246], [1.002, 4.284, 5.533], [5.262, 9.753, 6.604], [1.362, 9.98, 6.412], [8.335, 0.04, 6.136], [10.143, 5.045, 6.027], [7.488, 4.282, 14.2], [5.351, 8.254, 5.981], [1.903, 9.147, 13.107], [7.677, 4.848, 12.648], [2.798, 0.661, 8.24], [3.455, 8.81, 12.555], [7.266, 1.269, 13.468], [3.243, 9.823, 10.242], [9.176, 7.733, 5.825], [5.084, 4.227, 6.766], [10.095, 8.07, 7.122], [2.203, 3.553, 6.358], [0.196, 9.522, 7.477], [6.27, 3.27, 6.198], [4.989, 9.603, 8.191], [6.311, 1.804, 10.703], [9.394, 0.018, 7.391], [5.194, 1.086, 9.76], [4.892, 4.366, 9.882], [2.123, 1.965, 6.053], [0.353, 9.6, 10.448], [8.898, 1.228, 13.208], [5.6, 5.797, 9.969], [6.756, 10.362, 6.476], [8.835, 9.25, 5.207], [2.885, 7.057, 10.506], [1.892, 8.168, 14.424], [10.26, 2.956, 8.849], [2.582, 0.539, 6.641], [6.294, 7.138, 6.698], [2.143, 5.586, 12.557], [7.734, 7.048, 6.017], [5.796, 3.341, 10.747], [8.488, 4.359, 10.103], [8.958, 4.801, 11.598], [1.11, 8.777, 11.7], [0.308, 0.656, 10.786], [3.469, 4.468, 10.629], [10.331, 5.324, 7.629], [9.609, 6.301, 11.589], [1.025, 5.114, 10.034], [8.697, 2.903, 9.383], [6.918, 2.72, 14.129], [3.7, 4.014, 5.95], [6.217, 7.264, 9.792], [3.144, 7.936, 18.609], [1.829, 7.353, 23.286], [5.326, 0.67, 24.813], [0.078, 0.983, 22.987], [5.325, 3.477, 24.751], [1.176, 0.034, 13.574], [8.829, 2.103, 23.281], [8.694, 0.938, 19.812], [9.465, 8.062, 15.819], [1.826, 0.67, 24.808], [3.791, 3.681, 20.685], [8.8, 4.876, 21.044], [5.33, 8.73, 24.76], [5.33, 7.354, 23.29], [5.296, 7.974, 21.039], [1.766, 10.019, 20.668], [3.579, 10.019, 24.385], [10.388, 7.683, 18.936], [0.08, 10.021, 24.383], [7.126, 0.011, 14.456], [3.578, 0.984, 22.993], [8.829, 5.918, 24.811], [5.324, 5.916, 24.813], [7.082, 8.762, 22.808], [5.451, 1.3, 19.073], [0.078, 6.236, 22.991], [10.195, 9.088, 17.32], [10.113, 10.203, 19.055], [1.827, 5.917, 24.806], [3.578, 6.237, 22.991], [1.825, 3.477, 24.746], [7.078, 6.238, 22.998], [7.408, 7.576, 18.977], [3.572, 3.507, 22.796], [0.076, 4.766, 24.376], [5.769, 1.128, 17.188], [0.078, 8.757, 22.805], [5.383, 2.314, 21.142], [10.451, 3.574, 20.645], [3.574, 4.767, 24.377], [5.327, 2.103, 23.284], [8.834, 2.338, 21.246], [8.921, 4.216, 14.929], [7.08, 10.02, 24.389], [4.047, 2.758, 18.91], [1.827, 2.102, 23.277], [7.164, 8.702, 20.651], [1.832, 8.728, 24.755], [8.827, 3.479, 24.75], [0.073, 3.508, 22.792], [2.677, 7.999, 16.381], [8.863, 6.198, 19.506], [0.078, 8.967, 20.708], [7.0, 10.287, 19.404], [7.076, 3.511, 22.798], [7.078, 0.988, 23.0], [8.83, 8.729, 24.763], [1.738, 7.445, 20.964], [4.21, 10.325, 19.558], [7.076, 4.768, 24.382], [7.086, 3.789, 20.692], [3.435, 8.825, 20.551], [8.857, 7.513, 21.136], [8.833, 0.671, 24.81], [1.702, 6.46, 19.043], [1.832, 2.806, 20.983], [5.455, 4.884, 20.592], [9.272, 0.141, 16.486], [0.176, 5.105, 19.305], [3.587, 8.761, 22.803], [8.84, 10.032, 21.204], [8.83, 7.356, 23.291], [7.229, 2.335, 19.261], [3.004, 5.145, 19.551], [10.078, 3.812, 12.169], [6.457, 9.275, 16.644], [1.93, 1.222, 18.503], [5.183, 8.241, 10.595], [1.542, 9.574, 16.872], [10.075, 2.366, 19.072], [4.761, 6.305, 13.446], [9.298, 9.789, 14.369], [1.702, 6.418, 16.944], [0.139, 6.034, 14.306], [7.63, 4.827, 18.754], [4.506, 7.612, 15.854], [8.298, 2.641, 16.832], [5.303, 5.621, 17.968], [0.279, 1.829, 12.434]]}, "structure_after_r2SCAN": {"cell_angstrom": [10.5, 10.5, 30.0], "elements": "O O O O O Si O Si O O O O Si O Si O Si O Si O O O O Si O Si Si Si O Si O O O Si O Si Si O Si Si O O Si O O Si O Si O O O O O O O Si Si O O O O Si O O O O O O Si O O Si O Hf O O O O Hf Hf O O Hf O O Hf O O Hf O Hf O O O O O Hf O Hf O O O O O O O Hf O O O Hf Hf Hf O O Hf O Hf Hf O O O Hf Hf Hf O O O O O O Hf Hf Hf O O Hf O O O O O O Hf O O O Ra Ra O O O Ra Y O Ra O O Ra Ra Y", "tags": "00010111010101100110000000010110111000000010110111001100010111111011110112222121121122112121222212112222122121122112121222111122211211121111121211111111111111111", "positions_angstrom": [[1.98, 3.914, 7.946], [7.871, 2.614, 8.064], [5.545, 5.747, 6.568], [7.423, 7.338, 10.836], [4.013, 0.08, 5.988], [3.588, 8.411, 10.962], [8.858, 8.203, 12.983], [8.849, 7.679, 11.481], [9.98, 6.447, 5.187], [6.256, 4.964, 14.987], [4.756, 4.007, 8.336], [6.316, 1.022, 12.134], [0.583, 4.335, 8.676], [7.93, 1.763, 10.329], [2.294, 5.544, 10.987], [0.914, 9.46, 8.926], [7.845, 2.907, 6.449], [9.457, 8.734, 10.421], [4.065, 0.085, 9.105], [8.814, 4.104, 5.928], [8.344, 1.584, 5.614], [6.611, 7.559, 8.246], [1.002, 4.284, 5.533], [5.262, 9.753, 6.604], [1.362, 9.98, 6.412], [8.335, 0.04, 6.136], [10.143, 5.045, 6.027], [7.414, 4.178, 14.209], [5.351, 8.254, 5.981], [1.888, 9.08, 13.132], [7.627, 4.782, 12.666], [2.798, 0.661, 8.24], [3.445, 8.792, 12.57], [7.259, 1.15, 13.461], [3.234, 9.794, 10.234], [9.176, 7.733, 5.825], [5.084, 4.227, 6.766], [10.095, 8.07, 7.122], [2.203, 3.553, 6.358], [0.196, 9.522, 7.477], [6.27, 3.27, 6.198], [4.989, 9.603, 8.191], [6.316, 1.755, 10.698], [9.394, 0.018, 7.391], [5.179, 1.066, 9.757], [4.912, 4.352, 9.89], [2.123, 1.965, 6.053], [0.35, 9.558, 10.455], [8.888, 1.111, 13.202], [5.652, 5.767, 9.966], [6.756, 10.362, 6.476], [8.835, 9.25, 5.207], [2.86, 7.036, 10.512], [1.846, 8.087, 14.43], [10.26, 2.956, 8.849], [2.582, 0.539, 6.641], [6.294, 7.138, 6.698], [2.136, 5.539, 12.565], [7.734, 7.048, 6.017], [5.802, 3.293, 10.729], [8.453, 4.309, 10.116], [8.91, 4.722, 11.627], [1.128, 8.749, 11.692], [0.255, 0.609, 10.799], [3.493, 4.47, 10.63], [10.331, 5.324, 7.629], [9.573, 6.212, 11.573], [1.035, 5.1, 10.031], [8.699, 2.871, 9.391], [6.899, 2.596, 14.11], [3.7, 4.014, 5.95], [6.218, 7.254, 9.806], [3.04, 7.799, 18.643], [1.734, 7.225, 23.324], [5.232, 0.542, 24.852], [-0.016, 0.855, 23.026], [5.23, 3.349, 24.79], [1.185, -0.024, 13.602], [8.735, 1.975, 23.319], [8.606, 0.808, 19.84], [9.357, 7.977, 15.871], [1.732, 0.542, 24.847], [3.699, 3.553, 20.7], [8.703, 4.738, 21.103], [5.235, 8.602, 24.798], [5.235, 7.226, 23.328], [5.206, 7.863, 21.092], [1.676, 9.865, 20.746], [3.485, 9.891, 24.423], [10.298, 7.55, 18.963], [-0.015, 9.893, 24.422], [7.105, -0.113, 14.439], [3.483, 0.856, 23.032], [8.734, 5.79, 24.849], [5.229, 5.788, 24.852], [6.988, 8.634, 22.847], [5.35, 1.153, 19.108], [-0.017, 6.108, 23.03], [10.107, 8.99, 17.369], [10.047, 10.074, 19.113], [1.732, 5.789, 24.845], [3.483, 6.109, 23.029], [1.73, 3.349, 24.784], [6.983, 6.11, 23.036], [7.325, 7.447, 19.009], [3.477, 3.379, 22.834], [-0.019, 4.638, 24.414], [5.651, 0.985, 17.23], [-0.017, 8.629, 22.844], [5.284, 2.175, 21.194], [10.356, 3.43, 20.67], [3.48, 4.639, 24.416], [5.232, 1.974, 23.323], [8.743, 2.19, 21.291], [8.816, 4.156, 14.985], [6.985, 9.892, 24.428], [3.966, 2.63, 18.952], [1.732, 1.974, 23.316], [7.072, 8.565, 20.675], [1.737, 8.6, 24.793], [8.732, 3.35, 24.788], [-0.022, 3.38, 22.831], [2.593, 7.883, 16.426], [8.773, 6.05, 19.56], [-0.007, 8.831, 20.742], [6.897, 10.142, 19.448], [6.982, 3.383, 22.837], [6.984, 0.86, 23.038], [8.735, 8.601, 24.801], [1.639, 7.298, 20.997], [4.09, 10.187, 19.588], [6.982, 4.64, 24.421], [6.985, 3.657, 20.71], [3.339, 8.682, 20.568], [8.761, 7.372, 21.18], [8.738, 0.543, 24.849], [1.609, 6.318, 19.053], [1.734, 2.674, 21.026], [5.358, 4.747, 20.648], [9.195, 0.056, 16.55], [0.084, 4.98, 19.367], [3.492, 8.632, 22.842], [8.746, 9.896, 21.238], [8.735, 7.228, 23.329], [7.123, 2.183, 19.308], [2.915, 5.019, 19.571], [10.02, 3.716, 12.177], [6.439, 9.13, 16.7], [1.829, 1.092, 18.558], [5.15, 8.199, 10.595], [1.446, 9.458, 16.906], [9.972, 2.244, 19.115], [4.761, 6.329, 13.441], [9.269, 9.714, 14.438], [1.638, 6.276, 16.951], [0.046, 5.974, 14.318], [7.524, 4.695, 18.83], [4.423, 7.521, 15.922], [8.034, 2.512, 16.845], [5.202, 5.58, 17.992], [0.268, 1.752, 12.478]]}, "run_times": ["melt and quench of 2 cells with the learned potential PET-MAD, 64 runs (161 atoms): 4,298 to 8,013 s each on 4 vCPUs (AMD EPYC).", "r²SCAN relaxation, 128 runs (161 atoms): 317 to 2,439 s each on 16 vCPUs (AMD EPYC, Intel Xeon).", "HSE06 single point, 4 runs (161 atoms): 705 to 939 s each on 16 vCPUs (AMD EPYC, Intel Xeon)."]}